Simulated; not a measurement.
{"film": "amorphous Al₂SiO₅", "gas": "NH₃", "bond": "Si–O", "reaction": "Si–O + NH₃ → Si–NH₂ + H–O", "method": "Plane-wave PAW DFT in VASP 6.6.1, at Γ, in fixed periodic cells with one molecule and no spin. The learned potential PET-MAD, with D3(BJ), proposed paths from each bond's roomiest sides, chose the bonds that DFT repeats, and chose the optimiser's steps. r²SCAN+rVV10 converged every minimum and saddle on its own forces at 400 eV, and relaxed down both sides of each saddle. Vibrations, and the energies that an outcome or a doubt quotes, are also at those settings. The other energies are single points at those structures, at 600 eV and with harder PAW datasets for most non-metals, in r²SCAN+rVV10, r²SCAN, rev-vdW-DF2 and PBE0-D3(BJ), of which the last three may prefer other structures. The top and the products were also tried as a triplet and with opposed spins, in r²SCAN+rVV10.", "cells": "The film is modelled by 6 periodic cells, with no surface, which were chosen from 8 for a low energy, a wide gap and few dangling bonds. First the learned potential PET-MAD-S 1.6 quenched them from the melt at a median of about 70 K/ps, with springs to keep hot anions from pairing. r²SCAN, in an earlier build of our DFT code, then aged each by keeping whichever of over 100 local disturbances lowered it, and r²SCAN+rVV10 relaxed it to zero stress. This record uses 3 of them, with their atoms relaxed again in VASP.", "atoms_in_a_cell": {"Al": 28, "O": 70, "Si": 14}, "check_against_measurements": "These reactions missed our check against the literature, which is thin, and covers only H₂O and H₂ at Si–O, Ge–O, Si–Si and Si–N. With zero-point energies, r²SCAN+rVV10's lowest energies of reaction were 0.5 to 1.6 eV under four measured enthalpies, in silica, a sodium silicate and amorphous silicon, with one sign right. That mean error of 1.1 eV, or 530% of their size, misses both our first mark of 35% and the looser 0.3 eV that replaced it. Looking afterwards, we found each measured value between our lowest and typical ones, so these quickly made cells' most strained bonds are probably weaker than those that such measurements see. Only two of three measured orders were right, as H₂ came out harder to free from silicon than from its nitride. Two barriers met their mark of 25% on average, which says little: H₂'s release from silicon was 36% too high, and SiO₂'s typical barrier for H₂O matched a value that a model only extrapolates from the growth of cracks.", "known_errors": "In 14 such reactions of small molecules, all four functionals put the top too low against CCSD(T), by 0.16 to 0.23 eV on average (12 to 18%). So their agreement doesn't bound the error, and a rate may be 10³ to 10⁴ times too high at 25 °C, though tunnelling would raise the true one. Their energies of reaction were 0.03 to 0.05 eV off (4 to 8%). At 26 bonds in films, none of them a sulphide or selenide, our second DFT code agreed in r²SCAN+rVV10 to about 0.01 eV (1 to 2%). So did a 2×2×2 mesh, but for In₂O₃ and silicon's Si–Si, where it was 0.05 to 0.08 eV higher (3 to 13%). The search can miss the molecule's lowest pose near a bond, which leaves a barrier too low. The rest is by the learned potential. In a cell twice as wide, tops moved by 0.05 eV on average (3%) and products by 0.08 eV (13%), mostly down. The choice of random bonds leaves a typical value unsure by about 0.2 eV (11% of a top, and 27% of an energy of reaction), and a lowest value depends on these cells' few most strained bonds. The search is less sure in a film with a metal. In three of six such cases, twice the effort found a top or products 0.3 to 0.4 eV lower (about half the lowest values' mean size). It moved medians by up to 0.4 eV (45% of their mean size) for H₂O, and by up to 1.9 eV (160%) for HBr in Al₂O₃, so a large molecule's typical values in a dense film mean little.", "definitions": "The molecule H–Y splits across one of the film's bonds M–X, to give M–Y and X–H. Here M is Si, X is O, and Y is the molecule's N. In a silicate X may have no second Si, so that the reaction there cuts no bridge between two Si. Energies over the free gas include the strain of making room in a cell of fixed volume, which a surface would spare, and which can outweigh the bonds' own energies in a dense film or for a large molecule. The molecule reacts alone, inside the film. A second molecule, a surface, a charge or a radical can lower the barrier greatly. Other reactions, as where H goes to an atom that isn't bonded to M, weren't searched, and may be easier or end lower. These products too may lie lower once they have moved further apart. The top is the path's highest saddle, and the barrier counts from the lowest minimum found before it, which is usually the intact molecule near the bond or bound to M. Its way through the film to that minimum isn't included, and may be the slower step. The potential also proposed other forms of the molecule and of the products near the path's two ends, and the ways between those and the path weren't followed. The energy of reaction is that of the products' lowest form found. Where the film relaxed lower once the gas was taken away, energies count from that. Rates are for one bond, by harmonic transition-state theory, with no tunnelling or back reaction. Only the molecule, M, X and X's own H vibrate, none more softly than 60 cm⁻¹. A prefactor goes with the barrier as given, and so holds the zero-point term. The rate at 1 bar is the rate once there times the chance that a molecule is there, in equilibrium with an ideal gas, and free energies have each gas at 1 bar. The film needn't last at these temperatures.", "search": "The cells have 170 such bonds. The potential searched 24 at random, and 24 more whose tops or products were their cell's lowest in a quicker look at the rest. At the random ones it found a saddle at 19, products that didn't last at 3, the molecule splitting at another bond first at 1 and other bonds reacting too or instead at 1. Those counts aren't DFT's.", "summary_eV": {"the lowest top over the free gas": {"r²SCAN+rVV10": 0.52, "r²SCAN": 0.81, "rev-vdW-DF2": 0.79, "PBE0-D3(BJ)": 0.5, "note": "M and X stay bonded."}, "the barrier at the bond with the lowest top": {"r²SCAN+rVV10": 1.25, "r²SCAN": 1.22, "rev-vdW-DF2": 1.41, "PBE0-D3(BJ)": 1.21, "note": "M and X stay bonded."}, "the lowest energy of reaction": {"r²SCAN+rVV10": -0.58, "r²SCAN": -0.25, "rev-vdW-DF2": -0.6, "PBE0-D3(BJ)": -0.53}, "a typical top over the free gas": {"r²SCAN+rVV10": 2.16, "r²SCAN": 2.46, "rev-vdW-DF2": 2.22, "PBE0-D3(BJ)": 2.11, "note": "It's over 3 bonds. M and X stay bonded at 3 of them. A doubt at one of them: The path's stretches weren't all joined by saddles' own descents, so it may have a further hump."}, "a typical barrier": {"r²SCAN+rVV10": 2.53, "r²SCAN": 2.54, "rev-vdW-DF2": 2.45, "PBE0-D3(BJ)": 2.49, "note": "It's over 3 bonds. M and X stay bonded at 3 of them. A doubt at one of them: The path's stretches weren't all joined by saddles' own descents, so it may have a further hump."}, "a typical energy of reaction": {"r²SCAN+rVV10": 1.21, "r²SCAN": 1.5, "rev-vdW-DF2": 1.33, "PBE0-D3(BJ)": 1.12, "note": "It's over 3 bonds. M and X stay bonded at 3 of them."}}, "methods_agree_on": {"the sign of the lowest energy of reaction": true, "the sign of a typical energy of reaction": true, "the order of the bonds' tops": false, "the order of their energies of reaction": true}, "bonds": [{"cell": 1, "atoms_M_and_X": [106, 34], "chosen_for": "being typical", "outcome": "The path has 2 saddles. The molecule rests on another atom than M, and the barrier includes its move from there, where it may split more easily. The products' lowest form is 0.07 eV under the path's own end. M and X stay bonded in the products.", "over_the_free_gas_and_the_bare_film_eV": {"before the top": {"r²SCAN+rVV10": 1.39, "r²SCAN": 1.7, "rev-vdW-DF2": 1.54, "PBE0-D3(BJ)": 1.36}, "top": {"r²SCAN+rVV10": 2.43, "r²SCAN": 2.75, "rev-vdW-DF2": 2.53, "PBE0-D3(BJ)": 2.4}, "products": {"r²SCAN+rVV10": 1.49, "r²SCAN": 1.8, "rev-vdW-DF2": 1.59, "PBE0-D3(BJ)": 1.44}}, "barrier_eV": {"r²SCAN+rVV10": 1.05, "r²SCAN": 1.06, "rev-vdW-DF2": 0.99, "PBE0-D3(BJ)": 1.04}, "r²SCAN+rVV10": {"zero-point_energies_to_add_eV": {"before the top": 0.21, "top": 0.14, "products": 0.15}, "top's_imaginary_wavenumber_with_the_rest_of_the_film_held_per_cm": 328, "each_step's_start,_saddle_and_end_over_the_path's_start,_at_the_search's_settings,_eV": [[0.0, 1.06, 0.67], [-0.26, 0.18, 0.15]], "bare_film": {"M's_neighbours_Å": "O 1.59, O 1.61, O 1.61, O 1.64", "X's_neighbours_Å": "Si 1.61, Al 1.73", "angles_at_X_from_M_degrees": [150], "distances_Å": {"M–X": 1.61}, "Bader_charges": {"M": 3.25, "X": -1.65}, "gap_at_Γ_eV": {"r²SCAN+rVV10": 4.53, "PBE0-D3(BJ)": 6.51}}, "before the top": {"distances_Å": {"M–X": 1.63, "M–Y": 2.8, "Y–H": 1.01, "X–H": 2.0}, "Bader_charges": {"M": 3.24, "X": -1.64, "Y": -1.41, "H": 0.46}, "Y's_neighbours_Å": "H 1.01, H 1.02, H 1.03, Al 1.88", "other_bonds_changed": {"made": {"Al–N(Y)": 1}}, "gap_at_Γ_eV": {"r²SCAN+rVV10": 4.68, "PBE0-D3(BJ)": 6.64}}, "top": {"distances_Å": {"M–X": 1.76, "M–Y": 3.07, "Y–H": 1.87, "X–H": 1.0}, "Bader_charges": {"M": 3.24, "X": -1.52, "Y": -1.59, "H": 0.62}, "other_bonds_changed": {"made": {"Al–N(Y)": 1}}, "gap_at_Γ_eV": {"r²SCAN+rVV10": 4.38, "PBE0-D3(BJ)": 6.21}}, "products": {"distances_Å": {"M–X": 1.82, "M–Y": 1.92, "Y–H": 3.27, "X–H": 1.0}, "Bader_charges": {"M": 3.23, "X": -1.54, "Y": -1.62, "H": 0.67}, "Y's_neighbours_Å": "H 1.02, H 1.03, Si 1.92, Al 1.99", "other_bonds_changed": {"made": {"Al–N(Y)": 1}}, "gap_at_Γ_eV": {"r²SCAN+rVV10": 4.48, "PBE0-D3(BJ)": 6.42}}, "atoms_about_M_at_the_top_Å": "Si(M) 0.00 0.00 0.00; O -0.61 -1.03 1.02; O -0.87 0.28 -1.30; O 1.44 -0.40 -0.59; O(X) 0.20 1.57 0.77; H(H) 1.12 1.76 0.42; H 1.91 1.22 -1.07; O -0.09 -2.29 -1.56; H 0.75 2.19 -1.58; Al 0.75 -1.10 -2.49; Al -1.89 -0.69 2.08; N(Y) 1.72 2.18 -1.30; O 1.35 0.38 -3.22; Al -0.21 3.41 0.96; Al 2.38 3.65 -0.44; O -0.95 3.52 2.46; O 3.77 0.79 -2.14; O 1.51 4.00 1.10; O 2.88 2.31 2.58; Al 2.61 1.55 -3.43; O 3.97 2.69 -0.13; O 1.08 2.66 -3.94; O 1.22 4.41 -1.69; Si 0.90 4.13 -3.35", "rates": {"25 °C": {"log10_prefactor_per_s": 14.0, "log10_rate_once_there_per_s": -3.7, "log10_rate_at_1_bar_per_s": -38.8, "its_range_over_the_methods": [-44.1, -38.3], "free_energy_of_reaction_eV": 2.11}, "400 °C": {"log10_prefactor_per_s": 13.5, "log10_rate_once_there_per_s": 5.7, "log10_rate_at_1_bar_per_s": -15.0, "its_range_over_the_methods": [-17.3, -14.7], "free_energy_of_reaction_eV": 2.79}, "900 °C": {"log10_prefactor_per_s": 13.4, "log10_rate_once_there_per_s": 8.9, "log10_rate_at_1_bar_per_s": -6.7, "its_range_over_the_methods": [-8.1, -6.6], "free_energy_of_reaction_eV": 3.66}}}, "doubts": ["Some of these results are doubtful; see the notes after them."], "notes_on_the_results": {"doubts": ["The path's stretches weren't all joined by saddles' own descents, so it may have a further hump."]}}, {"cell": 1, "atoms_M_and_X": [109, 81], "chosen_for": "a low top", "outcome": "The path has one saddle. The barrier counts from another minimum of the molecule's, which lies 0.39 eV under the path's start. The molecule rests on another atom than M, and the barrier includes its move from there, where it may split more easily. With the rest of the film held, the reacting atoms have no unstable vibration at the top, so their softest stands in for it, and any rate is rougher. M and X stay bonded in the products.", "over_the_free_gas_and_the_bare_film_eV": {"before the top": {"r²SCAN+rVV10": -0.73, "r²SCAN": -0.41, "rev-vdW-DF2": -0.62, "PBE0-D3(BJ)": -0.71}, "top": {"r²SCAN+rVV10": 0.52, "r²SCAN": 0.81, "rev-vdW-DF2": 0.79, "PBE0-D3(BJ)": 0.5}, "products": {"r²SCAN+rVV10": 0.31, "r²SCAN": 0.62, "rev-vdW-DF2": 0.49, "PBE0-D3(BJ)": 0.34}}, "barrier_eV": {"r²SCAN+rVV10": 1.25, "r²SCAN": 1.22, "rev-vdW-DF2": 1.41, "PBE0-D3(BJ)": 1.21}, "r²SCAN+rVV10": {"zero-point_energies_to_add_eV": {"before the top": 0.16, "top": 0.09, "products": 0.15}, "bare_film": {"M's_neighbours_Å": "O 1.61, O 1.61, O 1.62, O 1.70", "X's_neighbours_Å": "Si 1.61, Al 1.73", "angles_at_X_from_M_degrees": [122], "distances_Å": {"M–X": 1.61}, "Bader_charges": {"M": 3.24, "X": -1.62}, "gap_at_Γ_eV": {"r²SCAN+rVV10": 4.53, "PBE0-D3(BJ)": 6.51}}, "before the top": {"distances_Å": {"M–X": 1.62, "M–Y": 3.2, "Y–H": 1.02, "X–H": 3.38}, "Bader_charges": {"M": 3.23, "X": -1.62, "Y": -1.4, "H": 0.46}, "Y's_neighbours_Å": "H 1.02, H 1.03, H 1.03, Al 1.95", "other_bonds_changed": {"made": {"Al–N(Y)": 1, "Al–O": 2, "O–Si": 1}, "parted": {"Al–O": 2}}, "gap_at_Γ_eV": {"r²SCAN+rVV10": 4.5, "PBE0-D3(BJ)": 6.48}}, "top": {"distances_Å": {"M–X": 1.7, "M–Y": 2.5, "Y–H": 1.85, "X–H": 0.99}, "Bader_charges": {"M": 3.23, "X": -1.54, "Y": -1.57, "H": 0.68}, "other_bonds_changed": {"made": {"Al–N(Y)": 1, "Al–O": 2}, "parted": {"Al–O": 2}}, "gap_at_Γ_eV": {"r²SCAN+rVV10": 4.11, "PBE0-D3(BJ)": 5.96}}, "products": {"distances_Å": {"M–X": 1.75, "M–Y": 1.99, "Y–H": 2.3, "X–H": 0.97}, "Bader_charges": {"M": 3.24, "X": -1.49, "Y": -1.63, "H": 0.65}, "Y's_neighbours_Å": "H 1.02, H 1.03, Al 1.93, Si 1.99", "other_bonds_changed": {"made": {"Al–N(Y)": 1, "Al–O": 2}, "parted": {"Al–O": 3}}, "gap_at_Γ_eV": {"r²SCAN+rVV10": 4.62, "PBE0-D3(BJ)": 6.55}}, "atoms_about_M_at_the_top_Å": "Si(M) 0.00 0.00 0.00; O -1.44 0.66 0.17; O 0.81 -0.18 1.37; O -0.09 -1.54 -0.65; O(X) 0.90 0.55 -1.34; H(H) 1.08 1.49 -1.07; H -0.32 2.23 0.91; N(Y) 0.59 2.39 0.47; H 1.24 2.12 1.21; Al 1.82 -1.53 1.65; Al 1.73 -0.42 -2.73; O -1.15 0.79 -3.25; O 3.11 -0.84 -1.79; O 0.32 -1.28 -3.49; Al 0.90 4.12 -0.10; O 2.89 2.54 2.16; O 2.29 1.06 -3.62; O 2.66 3.59 -0.54; O -1.04 4.45 0.12", "rates": {"25 °C": {"log10_prefactor_per_s": 13.7, "log10_rate_once_there_per_s": -7.4, "log10_rate_at_1_bar_per_s": -7.4, "its_range_over_the_methods": [-10.5, -6.8], "free_energy_of_reaction_eV": 0.93}, "400 °C": {"log10_prefactor_per_s": 13.2, "log10_rate_once_there_per_s": 3.8, "log10_rate_at_1_bar_per_s": -0.1, "its_range_over_the_methods": [-2.3, 0.0], "free_energy_of_reaction_eV": 1.59}, "900 °C": {"log10_prefactor_per_s": 13.0, "log10_rate_once_there_per_s": 7.7, "log10_rate_at_1_bar_per_s": 2.0, "its_range_over_the_methods": [0.7, 2.0], "free_energy_of_reaction_eV": 2.43}}}}, {"cell": 1, "atoms_M_and_X": [110, 75], "chosen_for": "being typical", "outcome": "The path has one saddle. The molecule rests on another atom than M, and the barrier includes its move from there, where it may split more easily. M and X stay bonded in the products.", "over_the_free_gas_and_the_bare_film_eV": {"before the top": {"r²SCAN+rVV10": -0.73, "r²SCAN": -0.42, "rev-vdW-DF2": -0.55, "PBE0-D3(BJ)": -0.72}, "top": {"r²SCAN+rVV10": 2.02, "r²SCAN": 2.33, "rev-vdW-DF2": 2.11, "PBE0-D3(BJ)": 1.94}, "products": {"r²SCAN+rVV10": 1.24, "r²SCAN": 1.53, "rev-vdW-DF2": 1.39, "PBE0-D3(BJ)": 1.12}}, "barrier_eV": {"r²SCAN+rVV10": 2.75, "r²SCAN": 2.74, "rev-vdW-DF2": 2.66, "PBE0-D3(BJ)": 2.66}, "r²SCAN+rVV10": {"zero-point_energies_to_add_eV": {"before the top": 0.19, "top": 0.07, "products": 0.13}, "top's_imaginary_wavenumber_with_the_rest_of_the_film_held_per_cm": 236, "bare_film": {"M's_neighbours_Å": "O 1.59, O 1.61, O 1.66, O 1.68", "X's_neighbours_Å": "Si 1.66, Al 1.83, Al 1.97", "angles_at_X_from_M_degrees": [106, 116], "distances_Å": {"M–X": 1.66}, "Bader_charges": {"M": 3.22, "X": -1.66}, "gap_at_Γ_eV": {"r²SCAN+rVV10": 4.53, "PBE0-D3(BJ)": 6.51}}, "before the top": {"distances_Å": {"M–X": 1.68, "M–Y": 3.51, "Y–H": 1.03, "X–H": 2.77}, "Bader_charges": {"M": 3.23, "X": -1.67, "Y": -1.44, "H": 0.5}, "Y's_neighbours_Å": "H 1.02, H 1.02, H 1.03, Al 1.91", "other_bonds_changed": {"made": {"Al–N(Y)": 1}, "parted": {"Al–O": 1}}, "gap_at_Γ_eV": {"r²SCAN+rVV10": 4.56, "PBE0-D3(BJ)": 6.53}}, "top": {"distances_Å": {"M–X": 1.67, "M–Y": 2.58, "Y–H": 1.77, "X–H": 1.0}, "Bader_charges": {"M": 3.2, "X": -1.56, "Y": -1.61, "H": 0.68}, "other_bonds_changed": {"made": {"Al–N(Y)": 1, "Al–O": 1}, "parted": {"Al–O(X)": 1, "Al–O": 1}}, "gap_at_Γ_eV": {"r²SCAN+rVV10": 4.47, "PBE0-D3(BJ)": 6.32}}, "products": {"distances_Å": {"M–X": 1.74, "M–Y": 1.86, "Y–H": 2.37, "X–H": 0.99}, "Bader_charges": {"M": 3.22, "X": -1.52, "Y": -1.68, "H": 0.67}, "Y's_neighbours_Å": "H 1.02, H 1.02, Si 1.86, Al 1.89", "other_bonds_changed": {"made": {"Al–N(Y)": 1, "Al–O": 1}, "parted": {"Al–O(X)": 1, "Al–O": 1}}, "gap_at_Γ_eV": {"r²SCAN+rVV10": 4.51, "PBE0-D3(BJ)": 6.49}}, "atoms_about_M_at_the_top_Å": "Si(M) 0.00 0.00 0.00; O -0.14 -1.33 -0.87; O(X) 0.25 1.27 -1.05; O 1.43 0.30 0.81; O -0.71 -0.17 1.51; H(H) -0.61 1.76 -1.00; N(Y) -2.11 1.47 -0.09; Al 0.91 -0.07 2.61; Al -1.78 1.31 1.70; O -0.19 2.41 1.57; Al 1.53 2.04 1.35; O 2.52 -1.15 -0.87; Al 1.30 -2.55 -0.76; H -2.95 1.08 -0.50; H -2.15 2.47 -0.34; Al 0.76 1.88 -2.77; O 1.88 0.42 -3.06; O -0.45 0.62 -3.67; O -0.31 3.19 -2.24; O -2.40 2.85 2.50; O -4.54 0.10 -0.76", "rates": {"25 °C": {"log10_prefactor_per_s": 14.8, "log10_rate_once_there_per_s": -31.6, "log10_rate_at_1_bar_per_s": -31.7, "its_range_over_the_methods": [-35.6, -30.2], "free_energy_of_reaction_eV": 1.83}, "400 °C": {"log10_prefactor_per_s": 14.0, "log10_rate_once_there_per_s": -6.6, "log10_rate_at_1_bar_per_s": -11.0, "its_range_over_the_methods": [-13.3, -10.5], "free_energy_of_reaction_eV": 2.48}, "900 °C": {"log10_prefactor_per_s": 13.8, "log10_rate_once_there_per_s": 1.9, "log10_rate_at_1_bar_per_s": -4.2, "its_range_over_the_methods": [-5.5, -3.9], "free_energy_of_reaction_eV": 3.3}}}}, {"cell": 1, "atoms_M_and_X": [112, 44], "chosen_for": "a low top", "outcome": "The path has one saddle. The molecule rests on another atom than M, and the barrier includes its move from there, where it may split more easily. M and X stay bonded in the products.", "over_the_free_gas_and_the_bare_film_eV": {"before the top": {"r²SCAN+rVV10": -0.84, "r²SCAN": -0.53, "rev-vdW-DF2": -0.69, "PBE0-D3(BJ)": -0.81}, "top": {"r²SCAN+rVV10": 0.63, "r²SCAN": 0.95, "rev-vdW-DF2": 0.71, "PBE0-D3(BJ)": 0.67}, "products": {"r²SCAN+rVV10": 0.07, "r²SCAN": 0.4, "rev-vdW-DF2": 0.08, "PBE0-D3(BJ)": 0.1}}, "barrier_eV": {"r²SCAN+rVV10": 1.47, "r²SCAN": 1.48, "rev-vdW-DF2": 1.4, "PBE0-D3(BJ)": 1.48}, "r²SCAN+rVV10": {"zero-point_energies_to_add_eV": {"before the top": 0.16, "top": 0.07, "products": 0.12}, "top's_imaginary_wavenumber_with_the_rest_of_the_film_held_per_cm": 213, "bare_film": {"M's_neighbours_Å": "O 1.57, O 1.59, O 1.66, O 1.69", "X's_neighbours_Å": "Si 1.57, Al 1.75", "angles_at_X_from_M_degrees": [147], "distances_Å": {"M–X": 1.57}, "Bader_charges": {"M": 3.24, "X": -1.62}, "gap_at_Γ_eV": {"r²SCAN+rVV10": 4.53, "PBE0-D3(BJ)": 6.51}}, "before the top": {"distances_Å": {"M–X": 1.58, "M–Y": 2.95, "Y–H": 1.03, "X–H": 1.89}, "Bader_charges": {"M": 3.24, "X": -1.62, "Y": -1.37, "H": 0.49}, "Y's_neighbours_Å": "H 1.02, H 1.03, H 1.03, Al 1.98", "other_bonds_changed": {"made": {"Al–N(Y)": 1, "Al–O": 1}}, "gap_at_Γ_eV": {"r²SCAN+rVV10": 4.38, "PBE0-D3(BJ)": 6.35}}, "top": {"distances_Å": {"M–X": 1.68, "M–Y": 2.33, "Y–H": 1.76, "X–H": 1.01}, "Bader_charges": {"M": 3.22, "X": -1.54, "Y": -1.51, "H": 0.67}, "other_bonds_changed": {"made": {"Al–N(Y)": 1, "Al–O": 1}}, "gap_at_Γ_eV": {"r²SCAN+rVV10": 4.16, "PBE0-D3(BJ)": 6.11}}, "products": {"distances_Å": {"M–X": 1.71, "M–Y": 1.95, "Y–H": 2.73, "X–H": 1.01}, "Bader_charges": {"M": 3.22, "X": -1.54, "Y": -1.58, "H": 0.67}, "Y's_neighbours_Å": "H 1.03, H 1.03, Si 1.95, Al 2.06", "other_bonds_changed": {"made": {"Al–N(Y)": 1, "Al–O": 1}}, "gap_at_Γ_eV": {"r²SCAN+rVV10": 4.21, "PBE0-D3(BJ)": 6.17}}, "atoms_about_M_at_the_top_Å": "Si(M) 0.00 0.00 0.00; O 1.06 0.10 1.18; O -1.31 -0.99 -0.06; O(X) -0.24 1.30 -1.03; O 0.83 -1.11 -1.00; H(H) -0.93 1.72 -0.43; N(Y) -1.45 1.37 1.22; H -1.15 0.77 2.00; Al -0.51 -2.41 -0.94; H -2.34 0.94 0.98; Al 0.54 2.77 -1.81; O -2.68 0.75 -2.07; O 2.22 2.05 -1.85; O 1.24 3.39 -0.08; O -0.99 3.90 -0.66; Al -1.92 2.93 2.36; Si 0.07 4.30 0.55; O -0.84 2.97 -3.14; O -0.47 3.93 1.98; O -3.24 1.80 3.09", "rates": {"25 °C": {"log10_prefactor_per_s": 14.0, "log10_rate_once_there_per_s": -10.9, "log10_rate_at_1_bar_per_s": -10.9, "its_range_over_the_methods": [-12.3, -9.6], "free_energy_of_reaction_eV": 0.65}, "400 °C": {"log10_prefactor_per_s": 13.3, "log10_rate_once_there_per_s": 2.3, "log10_rate_at_1_bar_per_s": -0.6, "its_range_over_the_methods": [-3.0, -0.6], "free_energy_of_reaction_eV": 1.3}, "900 °C": {"log10_prefactor_per_s": 13.1, "log10_rate_once_there_per_s": 6.8, "log10_rate_at_1_bar_per_s": 1.8, "its_range_over_the_methods": [0.4, 1.8], "free_energy_of_reaction_eV": 2.13}}}}, {"cell": 2, "atoms_M_and_X": [99, 78], "chosen_for": "low products", "outcome": "The path has 3 saddles. The barrier counts from another minimum of the molecule's, which lies 2.24 eV under the path's start. The molecule rests on another atom than M, and the barrier includes its move from there, where it may split more easily. With the rest of the film held, the reacting atoms have no unstable vibration at the top, so their softest stands in for it, and any rate is rougher.", "over_the_free_gas_and_the_bare_film_eV": {"before the top": {"r²SCAN+rVV10": -1.32, "r²SCAN": -1.0, "rev-vdW-DF2": -1.22, "PBE0-D3(BJ)": -1.27}, "top": {"r²SCAN+rVV10": 0.98, "r²SCAN": 1.29, "rev-vdW-DF2": 0.96, "PBE0-D3(BJ)": 0.96}, "products": {"r²SCAN+rVV10": -0.58, "r²SCAN": -0.25, "rev-vdW-DF2": -0.6, "PBE0-D3(BJ)": -0.53}}, "barrier_eV": {"r²SCAN+rVV10": 2.3, "r²SCAN": 2.29, "rev-vdW-DF2": 2.17, "PBE0-D3(BJ)": 2.23}, "r²SCAN+rVV10": {"zero-point_energies_to_add_eV": {"before the top": 0.15, "top": 0.14, "products": 0.16}, "each_step's_start,_saddle_and_end_over_the_path's_start,_at_the_search's_settings,_eV": [[0.0, 0.05, -0.04], [-0.04, -0.02, -0.47], [-0.5, -0.44, -1.49]], "bare_film": {"M's_neighbours_Å": "O 1.60, O 1.61, O 1.66, O 1.69", "X's_neighbours_Å": "Si 1.60, Al 1.72", "angles_at_X_from_M_degrees": [156], "distances_Å": {"M–X": 1.6}, "Bader_charges": {"M": 3.24, "X": -1.63}, "gap_at_Γ_eV": {"r²SCAN+rVV10": 4.51, "PBE0-D3(BJ)": 6.47}}, "before the top": {"distances_Å": {"M–X": 1.6, "M–Y": 4.78, "Y–H": 1.02, "X–H": 3.71}, "Bader_charges": {"M": 3.24, "X": -1.63, "Y": -1.34, "H": 0.46}, "Y's_neighbours_Å": "H 1.02, H 1.02, H 1.03, Al 2.04", "other_bonds_changed": {"made": {"Al–N(Y)": 1}}, "gap_at_Γ_eV": {"r²SCAN+rVV10": 4.68, "PBE0-D3(BJ)": 6.64}}, "top": {"distances_Å": {"M–X": 1.89, "M–Y": 1.93, "Y–H": 1.05, "X–H": 2.41}, "Bader_charges": {"M": 3.22, "X": -1.65, "Y": -1.54, "H": 0.53}, "other_bonds_changed": {"made": {"Al–O(X)": 1}, "parted": {"Al–O": 1}}, "gap_at_Γ_eV": {"r²SCAN+rVV10": 4.29, "PBE0-D3(BJ)": 6.26}}, "products": {"distances_Å": {"M–X": 3.22, "M–Y": 1.8, "Y–H": 2.46, "X–H": 0.98}, "Bader_charges": {"M": 3.2, "X": -1.51, "Y": -1.71, "H": 0.65}, "Y's_neighbours_Å": "H 1.02, H 1.04, Si 1.80, Al 1.99", "other_bonds_changed": {"made": {"Al–O(X)": 1, "Al–O": 1, "Al–N(Y)": 1}, "parted": {"Al–O": 2}}, "gap_at_Γ_eV": {"r²SCAN+rVV10": 4.29, "PBE0-D3(BJ)": 6.27}}, "atoms_about_M_at_the_top_Å": "Si(M) 0.00 0.00 0.00; O 0.02 -0.44 1.54; O 0.07 -1.41 -0.89; O 1.63 0.54 -0.24; O(X) -1.85 -0.13 -0.36; N(Y) -0.50 1.87 -0.08; H(H) -0.95 2.01 -1.01; H -1.11 2.16 0.69; H 0.28 2.55 -0.09; Al -1.72 -1.98 -0.65; Si 2.31 1.78 0.53; Al -3.03 1.10 0.15; O -1.20 1.97 -2.63; O 1.74 3.21 0.08; O -2.65 1.90 1.78; O -2.73 -2.62 0.60; O -3.27 2.47 -1.04; Si -0.03 2.64 -3.49; O -4.38 0.31 0.91; Al -2.87 2.42 -2.83", "rates": {"25 °C": {"log10_prefactor_per_s": 12.4, "log10_rate_once_there_per_s": -26.5, "log10_rate_at_1_bar_per_s": -26.5, "its_range_over_the_methods": [-26.5, -24.4], "free_energy_of_reaction_eV": 0.06}, "400 °C": {"log10_prefactor_per_s": 12.2, "log10_rate_once_there_per_s": -5.1, "log10_rate_at_1_bar_per_s": -5.1, "its_range_over_the_methods": [-6.6, -4.4], "free_energy_of_reaction_eV": 0.74}, "900 °C": {"log10_prefactor_per_s": 12.0, "log10_rate_once_there_per_s": 2.2, "log10_rate_at_1_bar_per_s": -0.8, "its_range_over_the_methods": [-2.1, -0.7], "free_energy_of_reaction_eV": 1.62}}}, "doubts": ["Some of these results are doubtful; see the notes after them."], "notes_on_the_results": {"doubts": ["The path's stretches weren't all joined by saddles' own descents, so it may have a further hump."]}}, {"cell": 3, "atoms_M_and_X": [109, 67], "chosen_for": "being typical", "outcome": "The path has one saddle. The barrier counts from another minimum of the molecule's, which lies 1.90 eV under the path's start. The molecule rests on another atom than M, and the barrier includes its move from there, where it may split more easily. The products' lowest form is 0.27 eV under the path's own end. M and X stay bonded in the products.", "over_the_free_gas_and_the_bare_film_eV": {"before the top": {"r²SCAN+rVV10": -1.79, "r²SCAN": -1.51, "rev-vdW-DF2": -1.69, "PBE0-D3(BJ)": -1.79}, "top": {"r²SCAN+rVV10": 2.01, "r²SCAN": 2.3, "rev-vdW-DF2": 2.01, "PBE0-D3(BJ)": 1.99}, "products": {"r²SCAN+rVV10": 0.89, "r²SCAN": 1.18, "rev-vdW-DF2": 1.0, "PBE0-D3(BJ)": 0.81}}, "barrier_eV": {"r²SCAN+rVV10": 3.8, "r²SCAN": 3.81, "rev-vdW-DF2": 3.69, "PBE0-D3(BJ)": 3.78}, "r²SCAN+rVV10": {"zero-point_energies_to_add_eV": {"before the top": 0.15, "top": 0.05, "products": 0.14}, "top's_imaginary_wavenumber_with_the_rest_of_the_film_held_per_cm": 241, "bare_film": {"M's_neighbours_Å": "O 1.57, O 1.61, O 1.65, O 1.76", "X's_neighbours_Å": "Si 1.57, Al 1.74", "angles_at_X_from_M_degrees": [162], "distances_Å": {"M–X": 1.57}, "Bader_charges": {"M": 3.22, "X": -1.64}, "gap_at_Γ_eV": {"r²SCAN+rVV10": 4.63, "PBE0-D3(BJ)": 6.62}}, "before the top": {"distances_Å": {"M–X": 1.57, "M–Y": 3.72, "Y–H": 1.04, "X–H": 3.38}, "Bader_charges": {"M": 3.22, "X": -1.64, "Y": -1.39, "H": 0.51}, "Y's_neighbours_Å": "H 1.03, H 1.03, H 1.04, Al 2.01", "other_bonds_changed": {"made": {"Al–N(Y)": 1, "Al–O": 1}}, "gap_at_Γ_eV": {"r²SCAN+rVV10": 4.67, "PBE0-D3(BJ)": 6.65}}, "top": {"distances_Å": {"M–X": 1.77, "M–Y": 1.84, "Y–H": 1.53, "X–H": 1.06}, "Bader_charges": {"M": 3.2, "X": -1.52, "Y": -1.54, "H": 0.6}, "other_bonds_changed": {"made": {"Al–O": 1}}, "gap_at_Γ_eV": {"r²SCAN+rVV10": 4.21, "PBE0-D3(BJ)": 6.11}}, "products": {"distances_Å": {"M–X": 1.77, "M–Y": 1.85, "Y–H": 3.2, "X–H": 0.98}, "Bader_charges": {"M": 3.22, "X": -1.49, "Y": -1.64, "H": 0.64}, "Y's_neighbours_Å": "H 1.02, H 1.02, Si 1.85, Al 2.01", "other_bonds_changed": {"made": {"Al–N(Y)": 1, "Al–O": 1}}, "gap_at_Γ_eV": {"r²SCAN+rVV10": 4.63, "PBE0-D3(BJ)": 6.62}}, "atoms_about_M_at_the_top_Å": "Si(M) 0.00 0.00 0.00; O -1.00 -0.41 1.21; O 0.96 1.06 0.98; O(X) -0.03 1.18 -1.32; N(Y) -1.08 -0.87 -1.21; O 1.35 -1.07 -0.67; H(H) -0.40 0.34 -1.84; H -2.05 -0.58 -1.06; H -1.07 -1.88 -1.16; Al -0.96 0.33 2.76; Al 1.95 0.21 2.22; Al 1.46 -1.64 -2.42; Al -0.99 2.19 -2.52; O 0.26 -1.37 -3.63; O -1.33 0.91 -3.64; Al 1.70 3.43 -1.52; O -2.23 3.00 -1.73; Si -1.10 -0.61 -4.02; O 0.43 3.26 -2.85; O -1.41 -3.65 -1.96; O -2.31 -1.62 -3.62", "rates": {"25 °C": {"log10_prefactor_per_s": 14.2, "log10_rate_once_there_per_s": -50.0, "log10_rate_at_1_bar_per_s": -50.0, "its_range_over_the_methods": [-50.2, -48.2], "free_energy_of_reaction_eV": 1.51}, "400 °C": {"log10_prefactor_per_s": 13.4, "log10_rate_once_there_per_s": -15.1, "log10_rate_at_1_bar_per_s": -15.1, "its_range_over_the_methods": [-15.2, -14.3], "free_energy_of_reaction_eV": 2.18}, "900 °C": {"log10_prefactor_per_s": 13.1, "log10_rate_once_there_per_s": -3.2, "log10_rate_at_1_bar_per_s": -4.3, "its_range_over_the_methods": [-5.5, -4.2], "free_energy_of_reaction_eV": 3.02}}}}], "run_times": ["r²SCAN+rVV10 relaxation of the film alone, in VASP, 3 runs (112 atoms): 148 to 223 s each on 16 vCPUs (AMD EPYC).", "a search for the reaction's paths with the learned potential PET-MAD and D3(BJ), 3 runs (116 atoms): 9,584 to 9,786 s each on 8 vCPUs (AMD EPYC).", "r²SCAN+rVV10 search for the saddle and its two sides, in VASP, with the learned potential PET-MAD choosing the steps, 6 runs (116 atoms): 1,086 to 4,082 s each on 16 vCPUs (AMD EPYC, Intel Xeon).", "r²SCAN+rVV10 relaxation of the products, in VASP, with the learned potential PET-MAD choosing the steps, 6 runs (116 atoms): 130 to 205 s each on 16 vCPUs (AMD EPYC, Intel Xeon).", "single points in r²SCAN+rVV10, then rev-vdW-DF2, then r²SCAN, then PBE0-D3(BJ), in VASP, 22 runs (4 to 116 atoms): 165 to 2,022 s each on 16 vCPUs (AMD EPYC, Intel Xeon).", "r²SCAN+rVV10 vibrations of the reacting atoms, by finite differences, in VASP, 24 runs (112 to 116 atoms): 444 to 2,391 s each on 16 vCPUs (AMD EPYC, Intel Xeon).", "r²SCAN+rVV10 single points with no spin, opposed spins and as a triplet, in VASP, 12 runs (116 atoms): 500 to 2,283 s each on 16 vCPUs (AMD EPYC, Intel Xeon).", "r²SCAN+rVV10 relaxation of the film once the gas is taken out, in VASP, with the learned potential PET-MAD choosing the steps, 6 runs (112 atoms): 334 to 599 s each on 16 vCPUs (AMD EPYC, Intel Xeon).", "r²SCAN+rVV10 relaxation and vibrations of the free gas, in VASP (4 atoms): 650 s on 16 vCPUs (Intel Xeon)."]}